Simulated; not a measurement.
{"formula": "C6H16I2N2Pt", "space_group": "C2/c", "property": "orbital make-up of the electronic states", "method": {"name": "r²SCAN+rVV10, with Löwdin's projections of the states", "program": "our DFT code", "known_error": "In our tests on 61 crystals, our DFT code and VASP agreed within 0.05 eV on a centre and 1 point on a share nine times in ten, but another choice of orbitals often changes a share by 10 to 60% of itself, and typically moves a centre by 0.1 eV, or by 0.3 for an early metal's d and 0.7 for a metal's p."}, "notes": ["Our DFT code projects the states on free atoms' orbitals, made orthogonal by Löwdin's method, and our own script averages over energy, so counts and shares are approximate.", "A shell's centre is the mean energy of the middle 80% of its filled states, over all its element's atoms, and its marks are the means around their 10% and 90% points. Its count includes its share of the bonds, so a formally empty shell has one too.", "What a shell has below the lowest energy that is counted, as in the 2s bands of N, O and F, is left out, so its count can be short.", "Energies are from the valence-band top, and states are counted down to −12 eV. A shell may have gaps between its marks, so its centre is a mean and needn't be a level. Weight in a distant band can pull a mark far out, and the centre too.", "The shares of the highest filled and the lowest empty state are means over any states that are degenerate with them. Those within 0.3 eV can differ, since a flatter band nearby can outweigh that state.", "The rest of the states lies in shells that aren't named, such as most elements' outer s, or in no orbital, as between the atoms. Most metals' empty p shells aren't projected on, so their neighbours' counts and shares take in part of that weight.", "These states are calculated without spin–orbit coupling, which would split I 5p and Pt 5d.", "The remaining notes are on the crystal's structure and ground state.", "In a crystal of molecules, the gap in r²SCAN+rVV10 was typically 35 to 45% narrower than by G₀W₀ in our tests.", "With spin–orbit coupling a gap in r²SCAN+rVV10 is usually too narrow, so it needn't be nearer the real one than the gap without."], "structure": {"cell": {"a": 7.873, "b": 14.742, "c": 10.361, "beta": 107.13}, "sites": [["N", "8f", 0.1692, 0.0877, 0.3488], ["H", "8f", 0.0197, 0.173, 0.1071], ["H", "8f", 0.1043, 0.467, 0.6876], ["H", "8f", 0.0948, 0.347, 0.6599], ["H", "8f", 0.1459, 0.2311, 0.34], ["H", "8f", 0.1325, 0.0675, 0.5412], ["H", "8f", 0.1696, 0.4802, 0.4798], ["H", "8f", 0.1851, 0.3609, 0.4608], ["H", "8f", 0.2273, 0.3927, 0.8167], ["Pt", "4e", 0, 0.9814, 0.25], ["C", "8f", 0.0586, 0.1716, 0.3216], ["C", "8f", 0.1794, 0.4039, 0.708], ["C", "8f", 0.241, 0.0777, 0.4972], ["I", "8f", 0.2188, 0.1456, 0.874]], "relaxed_in": "r²SCAN+rVV10", "starting_structure": "a measured one from the Crystallography Open Database"}, "values": {"filled_shells": {"N 2p": {"electrons_per_atom": 3.1, "centre_eV": -5.82, "lower_mark_eV": -8.6, "upper_mark_eV": -2.1}, "H 1s": {"electrons_per_atom": 0.7, "centre_eV": -5.64, "lower_mark_eV": -9.7, "upper_mark_eV": -3.7}, "Pt 5d": {"electrons_per_atom": 8.8, "centre_eV": -1.55, "lower_mark_eV": -4.5, "upper_mark_eV": -0.2}, "C 2p": {"electrons_per_atom": 3.0, "centre_eV": -5.74, "lower_mark_eV": -8.6, "upper_mark_eV": -3.9}, "I 5p": {"electrons_per_atom": 5.4, "centre_eV": -1.24, "lower_mark_eV": -3.2, "upper_mark_eV": -0.2}}, "shares_within_0.3_eV_of_the_valence_band_top_percent": {"I 5p": 65, "Pt 5d": 30, "C 2p": 2, "N 2p": 1, "H 1s": 1, "the rest": 2}, "shares_within_0.3_eV_of_the_conduction_band_bottom_percent": {"Pt 5d": 42, "I 5p": 27, "N 2p": 15, "H 1s": 4, "C 2p": 1, "the rest": 10}, "shares_of_the_highest_filled_state_percent": {"I 5p": 62, "Pt 5d": 33, "N 2p": 2, "C 2p": 2, "H 1s": 1, "the rest": 1}, "shares_of_the_lowest_empty_state_percent": {"Pt 5d": 44, "I 5p": 25, "N 2p": 13, "H 1s": 6, "C 2p": 1, "the rest": 11}}, "ground_state": {"method": "r²SCAN+rVV10", "program": "our DFT code", "energy_above_hull_meV_per_atom": 143, "magnetic_order": "none"}, "run_times": {"this_property": ["Our DFT code, r²SCAN+rVV10 single point with density of states (54 atoms, 48 k-points, 486-point k-mesh for the density of states): 95 s on 16 vCPUs (AMD EPYC)."]}}